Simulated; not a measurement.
{"material": "amorphous SiO₂/largely crystalline HfO₂ with an oxide layer of 75% Ho and 25% Ba", "family": "dipole layers between amorphous silica and largely crystalline hafnia", "design": {"dopant": "Ba", "codopant": "Ho", "share": 75}, "added_cations_1e14_per_cm2": {"Ba": 1.81, "Ho": 5.44}, "method": "Learned potentials made this structure. NEP89 quenched the two films, and PET-MAD relaxed them, and then, with every mass set to 25 u, melted the middle of the stack at 5000 K, held it at 3200 K for 4.5 ps, cooled it to 1400 K in 9 ps and then to 100 K, and relaxed it. r²SCAN in our DFT code at 500 eV (PAW, Γ point, dipole correction) then relaxed it for up to 12 steps, towards 0.12 eV/Å. Atoms tagged 0 stayed where the potentials put them, and those tagged 2 moved as one body. The undoped stacks' and crystalline oxides' values were calculated beforehand in our DFT code, with the same PAW files. A threshold shift is the vacuum step of a blank, which is the same stack with a layer of HfO₂, less this stack's. The learned potential is poor for open 4f shells, so it melted Y in place of Ho, and only the DFT relaxation tells the two apart. There Ho is trivalent, with its 4f electrons held in the core, so their levels are left out of the gap.", "check_against_measurements": "This method missed its check: for six elements, differences between mean shifts were 0.32 V off, where 0.25 was allowed and predicting no change gives 0.44. That supports a large change's direction, and not its size. The other quantities are unchecked. No measured shift was compared for Ba. No measured shift was compared for Ho.", "limits": "There is no silicon channel, gate metal or fixed charge, and the layer was put at the interface by hand. The potentials have no explicit long-range electrostatics. PET-MAD's energies favour large dipoles more than r²SCAN's do, so it probably exaggerates differences between layers. The slab's free faces can set its gap. The melt's height is fixed by an assumed volume for each oxide, which the added thickness mostly repeats.", "note": "This is one small glass. Its step scatters from glass to glass by 0.6 to 1.2 V, depending on the layer, so only the mean of many is a prediction. A state's shares are as our DFT code divides it among the atoms, and another division would give other shares.", "caution": "Some of these results are doubtful; see the notes after them.", "zero_of_the_shifts": "The blank only adds HfO₂ to HfO₂, which should shift nothing, yet its vacuum step lies 0.26 ± 0.05 V from that of the stack with no layer, for an unknown cause. So the zero of these shifts is unsure by about that much, and those from the blank were mostly more negative than the measured ones.", "threshold_shift_of_all_cells_V": {"mean": -0.553, "standard_error": 0.078, "cells": 128, "mean_from_the_stack_with_no_layer": -0.289}, "r2SCAN": {"vacuum_step_hafnia_less_silica_eV": -0.415, "slab_gap_eV": 4.437, "highest_filled_state_shares": {"O": 0.95, "Si": 0.0, "Hf": 0.03, "Ho": 0.01, "Ba": 0.0}, "lowest_empty_state_shares": {"O": 0.41, "Si": 0.0, "Hf": 0.59, "Ho": 0.0, "Ba": 0.0}, "threshold_shift_V": -0.319, "largest_force_left_eV_per_angstrom": 0.108, "dopants": {"Ba": {"effective_coordination_number": 4.97, "oxygen_bond_angstrom": 2.703, "share_of_its_oxygens_on_Si": 0.88, "share_of_its_oxygens_on_Hf": 0.12}, "Ho": {"effective_coordination_number": 5.5, "oxygen_bond_angstrom": 2.258, "share_of_its_oxygens_on_Si": 0.17, "share_of_its_oxygens_on_Hf": 0.79}}, "Si_O_Si_bridges": 44, "oxygens_on_one_Si": 8, "O_O_bonds": 0}, "structure_from_the_learned_potentials": {"cell_angstrom": [10.5, 10.5, 30.0], "elements": "O O Si O O O O O O O Si O O O Si Si O O Si Si O O Si Si O O Si O Si Si O Si Si Si Si Si O Si Si O Si O Si O O O O O Si O O O O O O Si O O O O O O O Si O O Si O O O O O O Hf Hf Hf O O O Hf O O O O O Hf O O O Hf Hf Hf O O O Hf O O O O O Hf O O O O O O O Hf O O O O Hf O Hf O O Hf Hf O O O Hf O O O O O Hf O Hf Hf Hf Hf O Hf O O O Hf O Hf O O O Ho Ho O Ho O O O Ho Ho Ba O Ba O O Ho O", "tags": "1010001011010010111101101000001110001111111110101111000010000010000101112211222121112211111212222121121221212212111112122111222222211112111222211111111111111111111", "positions_angstrom": [[8.567, 8.838, 10.318], [10.096, 2.97, 6.38], [1.046, 10.012, 11.694], [10.276, 7.886, 8.503], [8.275, 9.634, 7.859], [0.673, 5.413, 7.621], [8.458, 4.983, 10.641], [6.567, 9.819, 5.714], [1.113, 6.397, 10.065], [1.405, 0.924, 12.399], [7.968, 6.648, 6.728], [6.489, 6.116, 13.334], [10.433, 0.871, 7.924], [6.603, 4.826, 8.72], [6.253, 7.246, 12.197], [10.237, 1.318, 6.369], [4.183, 4.878, 13.775], [1.225, 8.681, 15.009], [5.018, 0.282, 13.515], [1.579, 5.058, 10.803], [8.426, 7.992, 5.873], [3.4, 2.32, 11.431], [5.438, 5.595, 14.484], [3.906, 7.888, 8.278], [2.238, 5.53, 12.176], [9.047, 0.356, 5.745], [1.273, 0.52, 8.755], [5.052, 3.951, 6.899], [8.095, 9.594, 6.246], [8.754, 8.41, 8.811], [6.179, 3.856, 11.194], [3.88, 8.846, 11.405], [3.066, 2.765, 9.917], [2.573, 0.771, 6.215], [4.541, 2.48, 7.35], [5.128, 10.182, 6.38], [2.326, 8.949, 11.982], [2.618, 1.933, 12.826], [8.88, 8.44, 11.874], [9.439, 7.071, 12.411], [6.843, 5.014, 10.342], [4.64, 7.692, 12.316], [2.578, 4.849, 13.614], [2.703, 4.329, 9.87], [2.079, 3.289, 13.56], [2.347, 10.496, 7.651], [3.649, 1.171, 13.784], [4.578, 6.407, 8.13], [9.426, 3.686, 10.399], [0.368, 4.047, 11.09], [6.404, 6.558, 10.751], [8.828, 2.384, 11.072], [7.896, 7.128, 8.298], [5.435, 1.147, 7.062], [3.135, 2.264, 6.554], [9.962, 4.317, 7.342], [6.318, 1.159, 13.294], [4.354, 2.448, 8.956], [2.32, 7.533, 8.04], [6.473, 6.124, 6.371], [8.878, 5.3, 6.618], [1.109, 0.936, 5.534], [4.016, 8.539, 9.812], [0.96, 6.769, 8.515], [9.624, 3.639, 8.788], [4.681, 8.892, 7.265], [5.628, 5.337, 7.522], [1.827, 1.924, 9.338], [3.78, 10.468, 5.456], [7.288, 8.51, 12.416], [4.665, 10.178, 11.906], [1.022, 10.089, 10.052], [5.786, 5.646, 22.534], [7.041, 2.144, 24.115], [5.575, 2.204, 20.418], [1.131, 8.662, 17.018], [8.509, 5.648, 22.72], [5.787, 2.145, 22.533], [5.749, 0.395, 24.49], [3.492, 7.554, 18.846], [5.747, 7.401, 24.49], [4.577, 0.383, 20.935], [1.692, 3.421, 19.798], [2.734, 8.938, 20.151], [0.494, 3.897, 24.482], [9.625, 7.396, 23.008], [2.056, 10.378, 17.602], [10.112, 9.383, 18.502], [7.637, 8.797, 19.579], [3.22, 0.224, 19.119], [8.449, 0.134, 18.819], [7.043, 9.143, 24.115], [4.82, 9.393, 18.655], [3.261, 2.147, 22.729], [5.789, 9.141, 22.532], [9.624, 3.896, 23.007], [0.495, 0.396, 24.482], [10.082, 7.468, 20.83], [8.511, 9.145, 22.721], [6.97, 3.634, 20.464], [7.445, 5.823, 19.324], [4.373, 7.399, 23.02], [10.086, 9.539, 12.24], [8.19, 7.394, 24.538], [2.936, 3.896, 24.542], [2.176, 4.112, 17.062], [5.748, 3.899, 24.49], [9.842, 3.875, 20.932], [8.188, 3.896, 24.534], [1.786, 9.145, 24.115], [9.376, 2.084, 18.926], [0.494, 7.396, 24.482], [3.058, 7.969, 16.88], [9.752, 0.244, 20.85], [5.591, 5.502, 20.164], [7.504, 10.244, 17.195], [0.32, 2.077, 20.422], [0.537, 5.64, 22.526], [6.896, 0.72, 19.985], [1.787, 5.644, 24.114], [7.042, 5.646, 24.115], [4.939, 7.432, 20.771], [4.454, 3.884, 20.922], [5.041, 6.854, 15.401], [9.624, 0.397, 23.009], [3.259, 9.149, 22.729], [2.935, 0.397, 24.544], [3.259, 5.648, 22.728], [0.534, 2.144, 22.527], [8.19, 0.395, 24.537], [4.375, 0.397, 23.021], [4.172, 1.988, 18.865], [6.588, 5.445, 17.183], [0.685, 9.143, 20.349], [5.928, 9.29, 20.405], [4.375, 3.899, 23.018], [5.305, 6.824, 18.224], [8.542, 4.005, 19.288], [1.957, 5.95, 14.622], [0.536, 9.142, 22.527], [8.507, 2.145, 22.721], [1.788, 2.146, 24.114], [2.933, 7.396, 24.543], [3.269, 3.84, 18.594], [10.336, 7.032, 16.609], [7.541, 7.174, 16.818], [4.938, 9.584, 14.634], [9.028, 7.297, 18.538], [6.017, 8.716, 16.731], [9.791, 4.87, 14.718], [0.119, 4.764, 16.667], [1.312, 7.495, 18.842], [10.066, 5.3, 18.779], [8.206, 4.207, 17.312], [3.248, 8.001, 14.666], [10.388, 6.87, 14.343], [7.942, 3.507, 13.48], [6.247, 4.546, 15.382], [6.539, 1.393, 10.679], [5.313, 4.323, 18.42], [3.214, 5.688, 19.561], [1.004, 5.599, 20.338], [1.685, 0.642, 20.309]]}, "structure_after_r2SCAN": {"cell_angstrom": [10.5, 10.5, 30.0], "elements": "O O Si O O O O O O O Si O O O Si Si O O Si Si O O Si Si O O Si O Si Si O Si Si Si Si Si O Si Si O Si O Si O O O O O Si O O O O O O Si O O O O O O O Si O O Si O O O O O O Hf Hf Hf O O O Hf O O O O O Hf O O O Hf Hf Hf O O O Hf O O O O O Hf O O O O O O O Hf O O O O Hf O Hf O O Hf Hf O O O Hf O O O O O Hf O Hf Hf Hf Hf O Hf O O O Hf O Hf O O O Ho Ho O Ho O O O Ho Ho Ba O Ba O O Ho O", "tags": "1010001011010010111101101000001110001111111110101111000010000010000101112211222121112211111212222121121221212212111112122111222222211112111222211111111111111111111", "positions_angstrom": [[8.564, 8.816, 10.322], [10.096, 2.97, 6.38], [1.061, 9.962, 11.671], [10.276, 7.886, 8.503], [8.275, 9.634, 7.859], [0.673, 5.413, 7.621], [8.462, 4.96, 10.636], [6.567, 9.819, 5.714], [1.117, 6.38, 10.06], [1.454, 0.862, 12.383], [7.968, 6.648, 6.728], [6.538, 6.048, 13.29], [10.433, 0.871, 7.924], [6.603, 4.826, 8.72], [6.273, 7.195, 12.182], [10.237, 1.318, 6.369], [4.247, 4.767, 13.662], [1.197, 8.477, 14.957], [5.026, 0.173, 13.521], [1.579, 5.029, 10.776], [8.426, 7.992, 5.873], [3.44, 2.275, 11.414], [5.482, 5.484, 14.403], [3.906, 7.888, 8.278], [2.273, 5.468, 12.139], [9.047, 0.356, 5.745], [1.273, 0.52, 8.755], [5.052, 3.951, 6.899], [8.095, 9.594, 6.246], [8.754, 8.41, 8.811], [6.182, 3.804, 11.167], [3.88, 8.778, 11.408], [3.072, 2.748, 9.918], [2.573, 0.771, 6.215], [4.541, 2.48, 7.35], [5.128, 10.182, 6.38], [2.32, 8.877, 11.952], [2.671, 1.863, 12.81], [8.904, 8.413, 11.876], [9.508, 7.058, 12.389], [6.849, 4.979, 10.344], [4.65, 7.62, 12.301], [2.64, 4.762, 13.557], [2.698, 4.305, 9.838], [2.123, 3.215, 13.527], [2.347, 10.496, 7.651], [3.691, 1.112, 13.787], [4.578, 6.407, 8.13], [9.423, 3.664, 10.4], [0.373, 4.017, 11.074], [6.413, 6.526, 10.729], [8.82, 2.351, 11.044], [7.896, 7.128, 8.298], [5.435, 1.147, 7.062], [3.135, 2.264, 6.554], [9.962, 4.317, 7.342], [6.339, 1.027, 13.284], [4.354, 2.448, 8.956], [2.32, 7.533, 8.04], [6.473, 6.124, 6.371], [8.878, 5.3, 6.618], [1.109, 0.936, 5.534], [4.034, 8.523, 9.807], [0.96, 6.769, 8.515], [9.624, 3.639, 8.788], [4.681, 8.892, 7.265], [5.628, 5.337, 7.522], [1.827, 1.912, 9.351], [3.78, 10.468, 5.456], [7.31, 8.45, 12.418], [4.654, 10.112, 11.907], [1.039, 10.06, 10.03], [5.748, 5.365, 22.442], [7.002, 1.863, 24.024], [5.518, 1.922, 20.335], [1.081, 8.407, 16.961], [8.471, 5.367, 22.629], [5.748, 1.863, 22.442], [5.71, 0.114, 24.398], [3.445, 7.282, 18.77], [5.709, 7.12, 24.398], [4.522, 0.104, 20.842], [1.647, 3.166, 19.737], [2.689, 8.678, 20.063], [0.456, 3.615, 24.39], [9.587, 7.115, 22.917], [1.996, 10.135, 17.512], [10.063, 9.103, 18.429], [7.583, 8.53, 19.48], [3.174, -0.043, 19.02], [8.411, -0.124, 18.752], [7.005, 8.862, 24.024], [4.776, 9.135, 18.57], [3.223, 1.866, 22.638], [5.751, 8.86, 22.44], [9.585, 3.615, 22.916], [0.456, 0.114, 24.391], [10.037, 7.188, 20.735], [8.472, 8.864, 22.63], [6.906, 3.353, 20.341], [7.396, 5.552, 19.237], [4.335, 7.118, 22.928], [10.087, 9.544, 12.212], [8.152, 7.113, 24.447], [2.897, 3.615, 24.45], [2.068, 3.888, 17.018], [5.709, 3.617, 24.399], [9.792, 3.609, 20.841], [8.15, 3.615, 24.442], [1.747, 8.864, 24.023], [9.336, 1.817, 18.845], [0.455, 7.115, 24.391], [3.018, 7.736, 16.815], [9.709, -0.03, 20.761], [5.536, 5.229, 20.076], [7.482, 10.022, 17.115], [0.283, 1.812, 20.342], [0.498, 5.359, 22.434], [6.842, 0.444, 19.896], [1.749, 5.363, 24.022], [7.004, 5.365, 24.023], [4.886, 7.163, 20.682], [4.404, 3.606, 20.822], [5.049, 6.716, 15.337], [9.586, 0.116, 22.918], [3.22, 8.868, 22.638], [2.896, 0.116, 24.453], [3.221, 5.367, 22.636], [0.495, 1.863, 22.436], [8.152, 0.114, 24.445], [4.336, 0.116, 22.929], [4.108, 1.727, 18.781], [6.563, 5.216, 17.128], [0.645, 8.874, 20.278], [5.881, 9.022, 20.322], [4.337, 3.618, 22.926], [5.27, 6.586, 18.149], [8.505, 3.736, 19.212], [2.036, 5.848, 14.578], [0.497, 8.86, 22.436], [8.468, 1.864, 22.629], [1.749, 1.865, 24.022], [2.895, 7.115, 24.451], [3.205, 3.581, 18.512], [10.3, 6.769, 16.534], [7.525, 6.946, 16.8], [4.916, 9.461, 14.614], [8.992, 7.035, 18.5], [6.017, 8.482, 16.724], [9.842, 4.665, 14.626], [0.024, 4.53, 16.618], [1.268, 7.217, 18.772], [10.014, 5.056, 18.72], [8.195, 3.965, 17.221], [3.25, 7.865, 14.657], [10.441, 6.656, 14.292], [7.975, 3.258, 13.535], [6.265, 4.4, 15.28], [6.509, 1.35, 10.675], [5.242, 4.091, 18.3], [3.163, 5.419, 19.482], [0.958, 5.335, 20.253], [1.629, 0.371, 20.194]]}, "notes_on_the_results": {"known_limit": "Where our DFT code holds a lanthanide's 4f shell in the core, it uses pslibrary's PAW files with an added f projector. That projector was set by agreement with VASP, so a repeat in VASP isn't wholly independent. "}, "run_times": ["melt and quench of 2 cells with the learned potential PET-MAD, 64 runs (163 atoms): 2,783 to 5,676 s each on 4 vCPUs (AMD EPYC, Intel Xeon).", "r²SCAN relaxation in our DFT code, 128 runs (163 atoms): 131 to 1,271 s each on 16 vCPUs (AMD EPYC, Intel Xeon).", "HSE06 single point in our DFT code, 4 runs (163 atoms): 660 to 1,453 s each on 16 vCPUs (Intel Xeon)."]}